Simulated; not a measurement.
{"material": "amorphous Ti₅₉Pb₄₁ oxide", "nominal_atomic_percent": {"O": 61.39, "Pb": 15.83, "Ti": 22.78}, "how_its_cells_were_made": "The learned potential PET-MAD-S 1.6 cooled 6 melts of about 101 atoms (starting temperature 3300 to 4000 K) at 72 to 87 K/ps, with its pressure corrected to DFT's, to 45% of their starting temperature, and then to 300 K in a few ps. VASP, in r²SCAN+rVV10 without spin, then relaxed each glass's atoms and volume at 0 K. Springs kept the hot anions from pairing. So fast a quench leaves more disorder than a real glass has, and the composition may really crystallise or unmix.", "cell": "Number 6 of 6. One cell's values scatter about the glass's.", "atoms_in_the_cell": {"O": 62, "Pb": 16, "Ti": 23}, "structure": {"method": "A learned potential's quench, last relaxed in r²SCAN+rVV10 by our DFT code.", "cubic_cell_side_angstrom": 11.338, "positions_angstrom": {"O": [[4.74, 0.76, 7.9], [10.08, 11.16, 1.23], [8.37, 1.16, 0.03], [5.74, 8.1, 0.38], [3.8, 3.44, 8.32], [10.22, 3.04, 0.15], [3.89, 5.95, 9.4], [0.1, 9.83, 5.08], [7.77, 9.24, 4.98], [0.86, 1.08, 0.1], [10.25, 4.9, 9.55], [3.16, 6.1, 6.01], [7.37, 3.56, 0.69], [10.65, 0.74, 9.5], [8.77, 2.55, 5.87], [5.57, 8.69, 3.25], [9.59, 7.99, 6.33], [5.85, 2.08, 10.45], [2.93, 8.6, 4.96], [5.54, 7.72, 6.11], [7.52, 1.55, 2.8], [4.37, 1.82, 5.02], [8.47, 9.95, 10.39], [6.98, 6.72, 2.61], [6.28, 2.85, 6.82], [6.43, 11.16, 0.96], [6.54, 7.22, 9.06], [2.12, 10.17, 3.04], [0.69, 4.16, 4.44], [9.36, 7.4, 3.72], [5.24, 2.65, 1.65], [1.53, 7.91, 7.88], [3.71, 3.61, 10.93], [10.99, 5.86, 7.0], [0.92, 8.9, 0.03], [1.62, 10.62, 9.13], [9.42, 11.15, 4.25], [1.05, 3.27, 9.56], [1.4, 3.71, 1.11], [5.34, 5.61, 0.94], [7.96, 5.09, 7.43], [9.66, 10.59, 7.18], [6.83, 4.17, 4.37], [0.77, 8.09, 2.56], [1.49, 5.72, 10.49], [10.92, 5.61, 1.29], [3.29, 7.7, 1.49], [0.66, 7.1, 5.03], [1.78, 5.01, 7.86], [9.36, 4.97, 5.01], [4.37, 6.27, 3.51], [10.03, 2.34, 3.76], [3.49, 10.29, 0.81], [7.13, 0.57, 5.53], [6.26, 4.76, 9.98], [6.83, 9.82, 7.72], [3.09, 1.19, 10.15], [4.93, 10.59, 5.68], [8.21, 9.27, 1.97], [11.13, 3.12, 6.9], [8.23, 6.46, 11.11], [1.83, 1.36, 7.62]], "Pb": [[2.75, 10.66, 7.1], [5.47, 5.61, 7.78], [2.49, 3.14, 6.37], [4.78, 3.77, 3.68], [2.64, 7.74, 9.97], [4.54, 10.77, 3.21], [10.31, 7.79, 1.09], [11.05, 9.55, 9.29], [8.27, 3.46, 9.87], [8.85, 6.86, 8.63], [5.17, 10.07, 10.71], [1.53, 5.44, 2.68], [11.28, 0.48, 3.09], [2.75, 1.84, 1.05], [8.36, 4.87, 2.48], [8.08, 0.14, 8.54]], "Ti": [[10.39, 1.24, 11.27], [5.1, 7.28, 2.01], [8.42, 1.32, 4.4], [2.18, 9.14, 1.38], [1.44, 6.56, 6.76], [0.04, 4.34, 8.22], [1.29, 1.09, 9.38], [10.52, 3.51, 5.13], [4.45, 2.0, 9.27], [7.65, 8.27, 3.31], [6.83, 1.73, 1.13], [9.61, 9.77, 5.65], [0.17, 4.43, 11.33], [5.47, 3.98, 0.15], [6.29, 9.44, 6.13], [1.28, 8.82, 4.15], [8.29, 10.64, 0.66], [2.74, 4.58, 9.63], [10.17, 6.68, 5.25], [4.14, 7.26, 5.03], [7.6, 3.92, 6.07], [6.53, 6.61, 10.76], [5.53, 1.21, 6.22]]}}, "density": {"method": "The volume that VASP's r²SCAN+rVV10 gave after the learned potential's quench.", "known_error": "It was 4% from the measured density (root mean square) in 45 oxide glasses and dense films.", "g_per_cm3": 6.16}, "thermal_conductivity": {"method": "Calculated by the harmonic theory of Allen and Feldman, in r²SCAN+rVV10 without spin, by our plane-wave PAW DFT code. That relaxed the cell's atoms again at its volume, to 0.003 eV/Å, and found its force constants by perturbation theory, at 500 eV and Γ. They were interpolated to 4×4×4 wavevectors, with the long-ranged forces of the Born charges. A mode's diffusivity sums its couplings to the others by the heat flux, and we gave that sum's delta function a Gaussian's standard deviation of 0.98 meV, which is four spacings of the lower half of the modes. The modes have Bose–Einstein statistics, and the structure is frozen at every temperature. Anharmonicity, the long free paths of sound waves, any electrons' heat and a film's interfaces are left out.", "known_error": "It usually reads low, and it failed its check on films. For about 55 bulk oxide glasses at room temperature, it gave a median 0.8 of the measured value, and 0.65 to 1.1 for eight in ten. About a quarter of those were measured as diffusivities, which we multiplied by our own heat capacities. For 19 oxide and nitride films the median was 0.8 too, but that range was 0.5 to 1.6, and it predicted the changes between one laboratory's films no better than assuming none. In–Zn and In–Ga–Zn oxides read 0.45 to 0.75, and no oxide of Hf or Zr could be checked. Other temperatures are nearly unchecked, and the cold values can be much lower still, as Si₃N₄'s was at 100 K.", "at_300_k_w_per_m_k": 0.647, "along_x_y_and_z_at_300_k_w_per_m_k": [0.716, 0.617, 0.608], "by_temperature_w_per_m_k": {"100 K": 0.323, "150 K": 0.445, "200 K": 0.535, "250 K": 0.6, "300 K": 0.647, "400 K": 0.707, "500 K": 0.741, "600 K": 0.762}}, "dielectric_response": {"method": "Perturbation theory in r²SCAN+rVV10 by our DFT code, on a shifted 2×2×2 mesh, with the ions' part from the harmonic modes at Γ. One soft mode can dominate that part in a cell.", "known_error": "These weren't themselves checked against measurements. In 356 oxide cells both constants were a median 2% above those of a method in VASP, whose static constant erred by about 25% against measured oxides. That one was 1.6 to 1.8 times too high for five of nine films with much La or Zr, and only 0.4 to 0.6 of the four highest measured constants, those of Nb₂O₅, SrTa₂O₆, LaLuO₃ and a bismuth borate.", "electronic_dielectric_constant": 5.23, "static_dielectric_constant": 29.4, "mean_born_charges_e": {"O": -2.64, "Pb": 3.29, "Ti": 4.84}}, "run_times": ["r²SCAN+rVV10 relaxation, perturbation theory with a field and Allen–Feldman sums in our DFT code (101 atoms): 684 s on 16 vCPUs (AMD EPYC)."]}